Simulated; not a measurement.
{"formula": "Cd3(AsO4)2", "space_group": "P2_1/c", "property": "point defect", "of": {"defect": "N on O's site", "site": ["O", "4e", 0.0787, 0.5669, 0.6697]}, "method": {"name": "r²SCAN supercell at one k-point, searched from several starting structures in PBEsol, relaxed in VASP, given its energies by single points in our DFT code, corrected for its size, and set against HSE06's band edges", "program": "VASP 6.6.1 for the supercells' structures, with our DFT code for their energies, our DFT code for the band edges and the permittivity, and pydefect 0.10.1 for the correction", "known_error": "Twenty-four acceptors' levels were 0.26 eV from measured ones on average, and mostly too deep; formation energies were 0.5 eV off for Schottky and Frenkel pairs, nearly all in halides, and a like calculation of neutral oxygen vacancies was 0.8 eV off. All those tests but the oxygen vacancies' had VASP's energies for the supercells, and not our DFT code's. The cells weren't relaxed again in our DFT code, which would usually change the energies only slightly. A capture's relaxation and emission peak are more sensitive to that."}, "notes": ["No charge more positive than +3 was calculated, though it may reach one, so a level may be missing, and the formation energy too high. Only the nearest neighbours are listed, so longer bonds may be left out. HSE06 often makes so wide a gap too narrow, by a few tenths of an eV or, in the widest, by over 2 eV, so levels may lie further from one edge or both than is given, and one just inside the true gap may be missed. The edges' error also passes into the formation energies of charged states, and of those with a shallow or localised carrier.", "The remaining notes are on the crystal's structure and ground state.", "The gap of an oxide of Zn, Cd, In or tetravalent Sn in r²SCAN is often half the real one."], "caution": "Some of these results are doubtful; see the notes after them.", "values": {"host_band_gap_eV": 3.5, "stable_charges": null, "transition_levels": [{"charges": "+3/+2", "above_valence_band_eV": null, "below_conduction_band_eV": null}, {"charges": "+2/0", "above_valence_band_eV": null, "below_conduction_band_eV": null}, {"charges": "0/-1", "above_valence_band_eV": 2.11, "below_conduction_band_eV": 1.39}], "formation_energy_with_fermi_level_at_valence_band_top_eV": {"+3": null, "+2": null, "+1": null, "0": 3.71, "-1": 5.82}, "formation_energy_with_fermi_level_in_mid_gap_eV": 3.71, "growth_for_these_energies": {"favours_the_defect": "most", "chemical_potentials_from_elements_at_0_K_eV": {"N": -1.03, "O": -1.85}, "in_equilibrium_with": ["N₂ gas at 1000 K and 1 bar", "solid Cd₃As₂O₆ (structure by analogy)"]}, "unpaired_electrons": {"+3": null, "+2": null, "0": 1, "-1": 0}, "capture_of_a_carrier": {"charge_before": -1, "captures": "hole", "zero_phonon_line_eV": 2.11, "relaxation_energy_eV": null, "mean_phonon_energy_meV": null, "huang_rhys_factor": null, "classical_barrier_to_nonradiative_capture_eV": null, "emission_peak_if_radiative_eV": null, "emission_width_at_300_K_eV": null}}, "structure": {"cell": {"a": 9.283, "b": 12.048, "c": 6.634, "beta": 98.36}, "sites": [["Cd", "4e", 0.0513, 0.1165, 0.1557], ["Cd", "4e", 0.2817, 0.0809, 0.666], ["Cd", "4e", 0.356, 0.692, 0.6305], ["As", "4e", 0.082, 0.6366, 0.8922], ["As", "4e", 0.3931, 0.0877, 0.187], ["O", "4e", 0.0764, 0.2043, 0.5972], ["O", "4e", 0.0787, 0.5669, 0.6697], ["O", "4e", 0.1204, 0.5624, 0.1089], ["O", "4e", 0.2115, 0.7345, 0.8759], ["O", "4e", 0.2644, 0.0761, 0.9812], ["O", "4e", 0.2921, 0.1341, 0.3617], ["O", "4e", 0.47, 0.5383, 0.7518], ["O", "4e", 0.477, 0.6813, 0.3457]], "relaxed_in": "r²SCAN", "starting_structure": "a measured one from the Crystallography Open Database"}, "ground_state": {"method": "r²SCAN", "program": "our DFT code", "energy_above_hull_meV_per_atom": 0, "magnetic_order": "none"}, "notes_on_the_results": {"notes": ["Charges from +3 to −1 were calculated, in a supercell of 104 atoms whose images lie 10.6 Å apart. There, at one mean-value k-point, away from Γ, VASP relaxed 20 defect structures with PBEsol, and then, with r²SCAN, the best at each charge that the defect held. A relaxation stops, often at its first step in the second functional, once it is predicted to gain under 4 meV more in the first or 8 meV in the second, and that gain is counted. One that runs out of steps may have up to 50 meV left. The size correction (after Kumagai and Oba) uses a static permittivity of 10.3 to 11.6 by axis. Of three sites it is on the one that is lowest at a charge of −1, by 0.15 and 0.19 eV in PBEsol. Its other charges were started only there, and on another site its levels may differ. Of the eight sites that O has, only three were calculated.", "Aligned by the mean electrostatic potential, HSE06's valence-band top lies 0.76 eV below r²SCAN's, and its conduction-band bottom 0.39 eV above r²SCAN's, whose gap is 2.36 eV with the supercell's settings. Unless it is said below, a deep level stays put while those edges move, so its depth changes by that edge's shift.", "The formation energies and levels are from single points in our DFT code with r²SCAN, at the same k-point, on the structures that VASP relaxed: the perfect cell's and the defect's at charges of +3, +2, +1, 0 and −1. The elements' energies are our DFT code's too, as the chemical potentials are. The structures, the spins, the orbitals that decide which states count and the relaxation that follows a capture are VASP's. So are r²SCAN's own gap and band edges above, and the energy by which the perfect crystal traps a carrier, which therefore compares only roughly with the energies here.", "At a charge of −1, it has 1 As at 1.75 Å and 2 Cd at 2.20 to 2.30 Å, where O had 1 As at 1.69 Å and 2 Cd at 2.22 to 2.39 Å. At a charge of 0, with one unpaired electron and 80% of the atoms' spin on one N, it has 1 As at 1.78 Å and 2 Cd at 2.18 to 2.30 Å, where O had 1 As at 1.69 Å and 2 Cd at 2.22 to 2.39 Å. At a charge of +2, with one unpaired electron and 89% of the atoms' spin on one O and one N, it has 1 O at 1.29 Å and 1 As at 1.88 Å, where O had 1 As at 1.69 Å and 1 Cd at 2.22 Å (of which 1 Cd is now 2.45 Å away), and one O atom has moved 1.6 Å towards the defect's site. At a charge of +3, it has 1 O at 1.18 Å, where O had 1 As at 1.69 Å and 1 Cd at 2.22 Å (of which 1 Cd is now 3.01 Å away and 1 As is now 2.06 Å away), and lies 0.7 Å off the site, and one O atom has moved 1.2 Å towards the defect's site.", "At a charge of −1 the defect can capture a hole from the valence-band top, which frees 2.11 eV. The energy that the atoms then give to phonons is uncertain, since before they move the captured carrier may lie partly in a band, so it isn't given, and nor is what follows from it. Any error in HSE06's gap passes into these energies. The hole is taken from its band's edge, though by this method it first traps itself in this crystal, by 0.92 eV, which would lower the zero-phonon line by as much.", "N₂ and O₂ are taken as no richer than at 1000 K and 1 bar, and all else is at 0 K. With the Fermi level near enough to the valence-band top its energy is below zero, so it would form until it had pushed the Fermi level back.", "With two or more holes, this defect may have a lower structure than the search found, since the atoms around it can then bond or move in more ways than were tried. So the values that this is likeliest to change aren't given, and the others are for the structures that were found."]}, "run_times": {"this_property": ["Our DFT code, r²SCAN single point (52 atoms, 12 k-points): 28 s on 4 vCPUs (AMD EPYC).", "Our DFT code, HSE06 single point with band energies (52 atoms, 12 k-points, bands at 1 k-point): 5.1 min on 32 vCPUs (AMD EPYC).", "Our DFT code, r²SCAN single point with band energies (52 atoms, 45 k-points, bands at 4 k-points): 31 s on 16 vCPUs (AMD EPYC).", "Our DFT code, r²SCAN DFPT Γ-point phonons, permittivity and Born charges with their ground state (52 atoms, 24 k-points, further k-points of its own for the field's response): 10 min on 16 vCPUs (AMD EPYC).", "pydefect, finite-size charge corrections, 23 runs: 2 to 3 s each on 4 vCPUs (AMD EPYC), summing to 58 s.", "Our DFT code, r²SCAN single point, 6 runs (104 atoms, 1 k-point): from 68 s to 5.0 min (spin-polarised, charged cell) on 4 vCPUs (Intel Xeon), summing to 16 min.", "Its runs, timed or not, include those on the perfect crystal, and any on an element, but not those behind its hull of competing phases."]}}